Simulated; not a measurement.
{"formula": "ScMoB2", "space_group": "Pmc2_1", "property": "orbital make-up of the electronic states", "method": {"name": "r²SCAN, with Löwdin's projections of the states", "program": "our DFT code", "known_error": "In our tests on 61 crystals, our DFT code and VASP agreed within 0.05 eV on a centre and 1 point on a share nine times in ten, but another choice of orbitals often changes a share by 10 to 60% of itself, and typically moves a centre by 0.1 eV, or by 0.3 for an early metal's d and 0.7 for a metal's p."}, "notes": ["Our DFT code projects the states on free atoms' orbitals, made orthogonal by Löwdin's method, and our own script averages over energy, so counts and shares are approximate.", "A shell's centre is the mean energy of the middle 80% of its filled states, over all its element's atoms, and its marks are the means around their 10% and 90% points. Its count includes its share of the bonds, so a formally empty shell has one too.", "Energies are from the Fermi level, and states are counted down to −17 eV. A shell may have gaps between its marks, so its centre is a mean and needn't be a level. Weight in a distant band can pull a mark far out, and the centre too.", "Densities of states are of both spins, and are converged to about 5%, except beside narrow peaks and in dips. Those at the Fermi level are averaged over about 0.1 eV, so beside a steep edge they take in its tail.", "The rest of the states lies in shells that aren't named, such as most elements' outer s, or in no orbital, as between the atoms. Most metals' empty p shells aren't projected on, so their neighbours' counts and shares take in part of that weight.", "The d shell of Sc is wide enough to take in part of the neighbours' states, so its weight in the filled states and at the Fermi level can be too high."], "values": {"filled_shells": {"Sc 3d": {"electrons_per_atom": 1.9, "centre_eV": -2.16, "lower_mark_eV": -6.4, "upper_mark_eV": -0.4}, "Mo 4d": {"electrons_per_atom": 5.1, "centre_eV": -2.46, "lower_mark_eV": -6.1, "upper_mark_eV": -0.5}, "B 2p": {"electrons_per_atom": 2.5, "centre_eV": -3.71, "lower_mark_eV": -7.9, "upper_mark_eV": -1.4}}, "states_at_the_fermi_level_per_eV_per_atom": 0.35, "mean_states_per_eV_per_atom_in_ranges_from_the_fermi_level": {"−1.5 to 0 eV": 0.53, "−0.3 to 0 eV": 0.36, "0 to 0.3 eV": 0.34, "0 to 1.5 eV": 0.29}, "shares_at_the_fermi_level_percent": {"Mo 4d": 57, "Sc 3d": 27, "B 2p": 13, "the rest": 4}, "states_at_the_fermi_level_per_eV_per_atom_of_its_element": {"Sc 3d": 0.38, "Mo 4d": 0.79, "B 2p": 0.089}}, "structure": {"cell": {"a": 3.108, "b": 4.809, "c": 6.133}, "sites": [["Sc", "2a", 0, 0.1287, 0], ["Mo", "2b", 0.5, 0.3863, 0.3501], ["B", "2a", 0, 0.3603, 0.6351], ["B", "2b", 0.5, 0.1806, 0.6936]], "relaxed_in": "r²SCAN", "starting_structure": "a calculated one from the Alexandria database"}, "ground_state": {"method": "r²SCAN", "program": "our DFT code", "energy_above_hull_meV_per_atom": 62, "magnetic_order": "none"}, "notes_on_the_results": {"notes": ["Within 1.5 eV of the Fermi level the density of states, per eV and atom and averaged over about 0.1 eV, is highest (0.67) at −1.15 eV. It stays above half of that from −2.83 to +0.18 eV, which reaches beyond those 1.5 eV. Within 1.5 eV of the Fermi level it is lowest (0.13) at +0.95 eV."]}, "run_times": {"this_property": ["Our DFT code, r²SCAN single point with density of states (8 atoms, 528 k-points, 3,234-point k-mesh for the density of states): 35 s on 16 vCPUs (Intel Xeon)."]}}